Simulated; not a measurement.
{"formula": "ZrGeTe3Se", "space_group": "Cmc2_1", "property": "Bader charges", "method": {"name": "r²SCAN+rVV10, with Bader's analysis of the density", "program": "our DFT code", "known_error": "In our tests on over 100 crystals, our DFT code's and VASP's mean charges of an element differed by 0.01 e in the median, and by about 0.3 e at most, in perchlorates, where our DFT code's match a calculation with all the electrons."}, "notes": ["Sites are numbered by element in the order of the structure's list, and are given only where an element's atoms differ by 0.05 e or more.", "A Bader charge is not an oxidation state: in a salt it's usually smaller, and in an alloy it also counts how the atoms share the space.", "Our own script averages the atoms' charges, and gives any maximum of the density on a bond between two like atoms of a non-metal or metalloid to those atoms.", "The values leave out spin–orbit coupling.", "The remaining notes are on the crystal's structure and ground state.", "Without spin–orbit coupling, a narrow gap in r²SCAN+rVV10 of a compound of Sb, Te, Hg or Tl can be too wide as well as too narrow."], "values": {"mean_charges_e": {"Zr": 1.75, "Ge": 0.22, "Te": -0.44, "Se": -0.65}, "charges_of_unlike_sites_e": {"Te1": -0.42, "Te2": -0.68, "Te3": -0.21}, "mean_basin_volumes_Å3": {"Zr": 14.4, "Ge": 19.8, "Te": 35.9, "Se": 32.0}}, "structure": {"cell": {"a": 3.947, "b": 16.001, "c": 11.022}, "sites": [["Zr", "4a", 0, 0.1534, 0], ["Ge", "4a", 0, 0.2734, 0.1912], ["Te", "4a", 0, 0.1165, 0.7265], ["Te", "4a", 0, 0.2179, 0.4217], ["Te", "4a", 0, 0.4021, 0.6856], ["Se", "4a", 0, 0.4663, 0.4735]], "relaxed_in": "r²SCAN+rVV10", "starting_structure": "a calculated one from the Open Quantum Materials Database"}, "ground_state": {"method": "r²SCAN+rVV10", "program": "our DFT code", "energy_above_hull_meV_per_atom": 37, "magnetic_order": "none"}, "run_times": {"this_property": ["Our DFT code, r²SCAN+rVV10 single point with Bader charges (12 atoms, 120 k-points): 63 s on 4 vCPUs (AMD EPYC)."]}}